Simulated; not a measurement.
{"formula": "NiSe", "space_group": "R3m", "property": "electric field gradients and quadrupole couplings", "method": {"name": "r²SCAN", "program": "our DFT code", "known_error": "In our tests on 74 crystals, none a known magnet or with a U, 83 quadrupole couplings lay typically 10% from the measured ones, but small ones can be far off, and in four salts with nearly degenerate d orbitals Fe's Mössbauer splittings were mostly 1.6 to 3 times too large."}, "notes": ["The gradients are for atoms at rest. Vzz is the tensor's principal value of largest size. A coupling is the size of eQVzz/h, for the isotope's tabulated quadrupole moment Q (Stone, IAEA, INDC(NDS)-0833, 2021).", "The gradient at Ni is less sure than the known error says. In our repeats of gradients over 0.3 × 10²¹ V/m² that passed our other checks, our DFT code's and VASP's sizes differed by over a quarter at 17 of 48 sites of Ni and 12 of 44 of Ir, against 4% of all others.", "The gradients are those of the magnetic state, whose order, uneven filling of the orbitals or slight distortion can give a site a gradient or an asymmetry that the structure's symmetry forbids. Where it makes a site's atoms differ, the largest is given. An NQR line leaves out the hyperfine field of that order, which would split it.", "The remaining notes are on the crystal's structure and ground state.", "A real form can lie above another if it is made at high pressure or temperature. DFT can also misrank two forms, as r²SCAN puts rutile above anatase, and hcp Co above bcc.", "Without a U, r²SCAN can turn an insulating sulfide or selenide with moments into a metal, as r²SCAN did GaV₄S₈ in our tests, though most such metals had no gap in HSE06 either."], "caution": "Some of these results are doubtful; see the notes after them.", "values": {"sites": {"Ni": {"Vzz_1e21_V_per_m2": -5.06, "asymmetry": 0.19, "Vzz_axis": "at right angles to c (towards a neighbouring Se)", "isotope": "61Ni", "quadrupole_coupling_size_MHz": 19.8, "highest_NQR_line_MHz": 9.97}, "Se": {"Vzz_1e21_V_per_m2": -1.7, "asymmetry": 0.96}}}, "structure": {"cell": {"a": 9.99, "c": 3.344}, "sites": [["Ni", "9b", 0.0849, 0.9151, 0], ["Se", "9b", 0.2204, 0.7796, 0.1456]], "relaxed_in": "r²SCAN", "starting_structure": "a calculated one from the Materials Project"}, "ground_state": {"method": "r²SCAN", "program": "our DFT code", "energy_above_hull_meV_per_atom": 12, "magnetic_order": "antiferromagnetic"}, "notes_on_the_results": {"notes": ["By Löwdin's projections, Ni's d orbitals hold 8.79 electrons, and dxy + dx²−y² − (dxz + dyz)/2 − dz² is −0.15, with z along the axis of Vzz. These counts move charge from anions to cations, so they compare only between sites with like neighbours, and to about 0.03 electron. A positive imbalance makes Vzz more positive, but uneven p orbitals, which aren't counted, often outweigh it.", "At Se, a coarser mesh of k-points may change the gradient by up to a quarter, or by 0.04 × 10²¹ V/m² where it is small.", "Where the asymmetry is near 1, Vzz's sign and axis say little.", "The remaining notes are on the crystal's structure and ground state.", "The crystal lies 12 meV per atom above another structure of this formula, a measured one (COD 1538817) in space group P6_3/mmc.", "DFT often gives a metal weak moments that the real one lacks, so this one's may not be real."]}, "run_times": {"this_property": ["Our DFT code, r²SCAN single point with electric field gradients, 2 runs (12 atoms, spin-polarised): 53 s (8×8×8 k-mesh) and 82 s (11×11×11 k-mesh) on 16 vCPUs (AMD EPYC).", "Our DFT code, r²SCAN single point (12 atoms, 8×8×8 k-mesh, spin-polarised): 97 s on 16 vCPUs (AMD EPYC).", "Together these used 62 vCPU-minutes."]}}